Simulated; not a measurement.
{"formula": "Sr2LaZn9", "space_group": "R-3m", "property": "orbital make-up of the electronic states", "method": {"name": "r²SCAN, with Löwdin's projections of the states", "program": "our DFT code", "known_error": "In our tests on 61 crystals, our DFT code and VASP agreed within 0.05 eV on a centre and 1 point on a share nine times in ten, but another choice of orbitals often changes a share by 10 to 60% of itself, and typically moves a centre by 0.1 eV, or by 0.3 for an early metal's d and 0.7 for a metal's p."}, "notes": ["Our DFT code projects the states on free atoms' orbitals, made orthogonal by Löwdin's method, and our own script averages over energy, so counts and shares are approximate.", "A shell's centre is the mean energy of the middle 80% of its filled states, over all its element's atoms, and its marks are the means around their 10% and 90% points. Its count includes its share of the bonds, so a formally empty shell has one too.", "In our tests against measurement (in arXiv:1505.05245 and arXiv:2007.11150), r²SCAN put the d states of Zn and Cd 1.6 to 3.2 eV too high.", "Energies are from the Fermi level, and states are counted down to −12 eV, or −17 for La 5d and Zn 3d. A shell may have gaps between its marks, so its centre is a mean and needn't be a level. Weight in a distant band can pull a mark far out, and the centre too.", "Densities of states are of both spins, and are converged to about 5%, except beside narrow peaks and in dips. Those at the Fermi level are averaged over about 0.1 eV, so beside a steep edge they take in its tail.", "The empty d shell of Sr is projected on for the shares, and not for the counts.", "The d shells of Sr and La are wide enough to take in part of the neighbours' states, so their weight in the filled states and at the Fermi level can be too high.", "The f shell of La is empty in the free atom, so its count is mixed in from other states, and its weight in the filled states and at the Fermi level depends much on the projection."], "caution": "Some of these results are doubtful; see the notes after them.", "structure": {"cell": {"a": 5.603, "c": 26.417}, "sites": [["Sr", "6c", 0, 0, 0.1431], ["La", "3a", 0, 0, 0], ["Zn", "3b", 0, 0, 0.5], ["Zn", "6c", 0, 0, 0.3349], ["Zn", "18h", 0.1652, 0.8348, 0.2544]], "relaxed_in": "r²SCAN", "starting_structure": "a calculated one from the Alexandria database"}, "values": {"filled_shells": {"La 5d": {"electrons_per_atom": 3.0, "centre_eV": -2.06, "lower_mark_eV": -6.4, "upper_mark_eV": -0.3}, "La 4f": {"electrons_per_atom": 0.2, "centre_eV": -1.2, "lower_mark_eV": -5.0, "upper_mark_eV": -0.1}, "Zn 3d": {"electrons_per_atom": 10.0, "centre_eV": -7.38, "lower_mark_eV": -7.9, "upper_mark_eV": -7.0}}, "states_at_the_fermi_level_per_eV_per_atom": 0.47, "mean_states_per_eV_per_atom_in_ranges_from_the_fermi_level": {"−1.5 to 0 eV": 0.46, "−0.3 to 0 eV": 0.46, "0 to 0.3 eV": 0.46, "0 to 1.5 eV": 0.45}, "shares_at_the_fermi_level_percent": {"Sr 4d": 29, "La 5d": 18, "La 4f": 3, "Zn 3d": 1, "the rest": 49}, "states_at_the_fermi_level_per_eV_per_atom_of_its_element": {"Sr 4d": 0.81, "La 5d": 1.02, "La 4f": 0.15, "Zn 3d": 0.009}}, "ground_state": {"method": "r²SCAN", "program": "our DFT code", "energy_above_hull_meV_per_atom": 62, "magnetic_order": "none"}, "notes_on_the_results": {"notes": ["Within 1.5 eV of the Fermi level the density of states, per eV and atom and averaged over about 0.1 eV, is highest (0.66) at +0.90 eV. It stays above half of that from −1.53 to +1.23 eV, which reaches beyond those 1.5 eV. Within 1.5 eV of the Fermi level it is lowest (0.28) at +1.40 eV.", "The rest of the states lies in shells that aren't named, such as most elements' outer s, or in no orbital, as between the atoms. At the Fermi level it is so large that the named shells are a poor description. Most metals' empty p shells aren't projected on, so their neighbours' counts and shares take in part of that weight."]}, "run_times": {"this_property": ["Our DFT code, r²SCAN single point with density of states, 2 runs (12 atoms, 8×8×8 k-mesh, 14×14×14 k-mesh for the density of states): 40 to 43 s each on 16 vCPUs (AMD EPYC).", "Of these, the runs added for the analysis of the shells (methods run: r²SCAN) used 11 vCPU-minutes.", "Of these, the runs added for the analysis of the Fermi level (methods run: r²SCAN) used 11 vCPU-minutes.", "A calculation may also rest on runs that weren't added for it."]}}